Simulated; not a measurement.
{"formula": "TiCoPdGa", "space_group": "F-43m", "property": "Bader charges", "method": {"name": "r²SCAN, with Bader's analysis of the density", "program": "our DFT code", "known_error": "In our tests on over 100 crystals, our DFT code's and VASP's mean charges of an element differed by 0.01 e in the median, and by about 0.3 e at most, in perchlorates, where our DFT code's match a calculation with all the electrons."}, "notes": ["A Bader charge is not an oxidation state: in a salt it's usually smaller, and in an alloy it also counts how the atoms share the space.", "Our own script averages the atoms' charges, and gives any maximum of the density on a bond between two like atoms of a non-metal or metalloid to those atoms.", "Electrons between the atoms, as in an electride, count as an atom's unless the density has a maximum there.", "The remaining notes are on the crystal's structure and ground state.", "r²SCAN puts the magnetic metals Cr, Fe and Co too low in energy beside many of their compounds, so one that has been made can seem unstable, most of all where that element is among its competing phases.", "r²SCAN can give a metal moments that are too large, or that the real one lacks, and can choose the wrong order."], "caution": "The crystal's structure or ground state is in some doubt; see the notes after the results.", "values": {"mean_charges_e": {"Ti": 1.43, "Co": -0.38, "Pd": -1.15, "Ga": 0.1}, "mean_basin_volumes_Å3": {"Ti": 9.6, "Co": 13.9, "Pd": 18.4, "Ga": 13.5}}, "structure": {"cell": {"a": 6.053}, "sites": [["Ti", "4a", 0, 0, 0], ["Co", "4c", 0.25, 0.25, 0.25], ["Pd", "4d", 0.75, 0.75, 0.75], ["Ga", "4b", 0.5, 0.5, 0.5]], "relaxed_in": "r²SCAN", "starting_structure": "a calculated one from the Open Quantum Materials Database"}, "ground_state": {"method": "r²SCAN", "program": "our DFT code", "energy_above_hull_meV_per_atom": 37, "magnetic_order": "antiferromagnetic"}, "notes_on_the_results": {"notes": ["The remaining notes are on the crystal's structure and ground state.", "In its magnetic order, a distortion strains the crystal by up to 0.4%, which is averaged out in the structure that is given."]}, "run_times": {"this_property": ["Our DFT code, r²SCAN single point with Bader charges (8 atoms, 2,048 k-points, spin-polarised): 98 s on 16 vCPUs (Intel Xeon)."]}}